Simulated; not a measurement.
{"molecule": "norbornadiene", "what": "How bicyclo[2.2.1]hepta-2,5-diene ionises, takes up an electron and breaks into ions, in the gas", "formula": "C7H8", "smiles": "C1=CC2C=CC1C2", "about": "Each species is calculated as one molecule in vacuum, in its lowest form found. Molecules are chosen to fill series, and some have never been made.", "series": ["The ions of unsaturated hydrocarbons, in the gas", "Ions by the loss of H from unsaturated hydrocarbons, in the gas"], "method": {"program": "PySCF 2.15.1, with density fitting. Our own code converges most of its orbitals, by direct minimisation, moves the atoms, and does some of its sums in a faster order.", "structures": "Relaxed in ωB97X-D3(BJ) and def2-TZVP (def2-SVP on C and H past 12 atoms), with core potentials beyond Kr, and with diffuse s and p functions for an anion. Differences of its forces gave the harmonic vibrations. Hirshfeld's charges and spins rest on spherical, spin-restricted Hartree–Fock atoms in their ground configurations, with fractional fillings.", "search": "A neutral's shapes, conformers and spins were searched with the learned potential OrbMol-v2, and then with DFT. Each ion was relaxed in its likely spins, first in def2-SVP, from the neutral's structure, from forms that the potential proposed and, with up to 8 atoms, from stretched and bent ones. It's the lowest form that any start reached, even if its bonds changed. Other isomers weren't searched for, and may lie lower.", "energies": "Differences of single points on those structures, with all electrons and scalar relativity (X2C), in x2c-TZVPPall with diffuse s, p and d functions (on H, x2c-TZVPall with a diffuse s). Each electronic state is the lowest found in ωB97X-D3(BJ), and the other methods start from it. Open shells are unrestricted, and so is a singlet where that was found to lower it. The main method is ωB97M-V, whose VV10 term is added after convergence, and B2GP-PLYP is a double hybrid. Each species has the spin that is lowest in ωB97M-V, unless all three other functionals put another lower. PBE0, and r²SCAN more so, tend to spread a hole or an extra electron too widely, which makes such ions too stable. An anion counts only if it holds its electron, in ωB97M-V and at its own structure, since the energy of one that doesn't depends on the basis.", "CCSD(T)": "On BHandHLYP's determinant of the same state, in x2c-QZVPPall with diffuse s to f functions (on H, x2c-TZVPPall with diffuse s and p). The empty orbitals are cut to the natural ones with fillings over about 10⁻⁴, and MP2 adds the rest. The valence is correlated, with the outer core of groups 1 to 12 and the filled d shell of groups 13 and 14. It isn't extrapolated to a complete basis.", "shared_terms": "Every method's value includes the same spin–orbit shift, from two-component X2C with Boettger's screening, in a split-valence basis, with 30% exact and 70% non-collinear Slater exchange, whose spin part is scaled where a transition metal's spin would otherwise change. In tests that scaling itself lowered a state by up to 0.14 eV (2% of an ionisation energy), and which states had it isn't recorded. The shift can also miss much of a degenerate level's lowering, which matters most in small radicals of heavy metals. Adiabatic values and thresholds are for 0 K, with the same unscaled zero-point energies. Vertical ones have none. An affinity is positive where the anion lies below the neutral."}, "checks_against_measurements": ["On 58 measured vertical ionisation energies of main-group molecules (all closed-shell, and mostly halides, hydrides and organics), ωB97M-V is off by a mean of 0.14 eV (1.3%), which passes the limit of 3% that was set beforehand, as do its trends. Its mean signed error is -0.7%, and its largest is 0.64 eV. Its differences between related molecules are 8% off, and 123 of the 123 that are clearly not zero have the right sign. The other methods' mean errors are PBE0-D3(BJ) 2.6% on 58, r²SCAN-D4 3.9% on 58, B2GP-PLYP-D3(BJ) 1.5% on 58, CCSD(T) 0.8% on 57.", "On 34 measured adiabatic ionisation energies of main-group molecules (mostly small hydrides, halides and alkyls, and none of Ga, In, Sn or Zn), ωB97M-V is off by a mean of 0.16 eV (1.6%), which passes the limit of 3% that was set beforehand, as do its trends. Its mean signed error is -1.5%, and its largest is 0.49 eV. Its differences between related molecules are 6% off, and 62 of the 63 that are clearly not zero have the right sign. The other methods' mean errors are PBE0-D3(BJ) 2.0% on 52, r²SCAN-D4 2.6% on 52, B2GP-PLYP-D3(BJ) 1.4% on 52, CCSD(T) 0.7% on 52. Cases that ωB97M-V was probably fitted to don't count for it.", "On 16 measured thresholds of dissociative ionisation (of halomethanes, three hydrides and three carbonyls), ωB97M-V is off by a mean of 0.25 eV (2.1%), which passes the limit of 3% that was set beforehand, as do its trends. Its mean signed error is -2.1%, and its largest is 0.86 eV. Its differences between related molecules are 8% off, and 20 of the 21 that are clearly not zero have the right sign. The other methods' mean errors are PBE0-D3(BJ) 0.8% on 16, r²SCAN-D4 2.1% on 16, B2GP-PLYP-D3(BJ) 4.0% on 16, CCSD(T) 1.0% on 14.", "Vertical affinities and the other thresholds have no check of their own."], "check_of_the_search": "120 of these molecules, of up to 25 atoms, were drawn at random and calculated again from other starts, with twice the search. Of 63 main-group ones, 59 kept their ionisation energies and adiabatic affinity within 0.05 eV (about 0.5% of an ionisation energy), and in 1 a value changed by over 0.2 eV or only one search found the ion. Of 57 with a transition metal, 54 kept their ionisation energies and adiabatic affinity within 0.05 eV (about 0.5% of an ionisation energy), and in none a value changed by over 0.2 eV or only one search found the ion.", "check_in_a_second_code": "Psi4 1.11 repeated ωB97M-V's single points for 56 small molecules drawn at random, from its own first guess and with no search for the electronic state. Of 99 adiabatic ionisation energies and affinities, 88 agree within 0.02 eV (about 0.2% of an ionisation energy, or 1% of an affinity), and 9 differ by over 0.1 eV. In 8 of those Psi4's total energies are the higher, as they would be if it stopped in a higher state. The median difference is 0.3 meV. ", "ionisation": {"vertical_ionisation_energy": {"eV": {"ωB97M-V": 8.6, "PBE0-D3(BJ)": 8.41, "r²SCAN-D4": 8.3, "B2GP-PLYP-D3(BJ)": 8.54, "CCSD(T)": 8.81}, "agreement": "They agree on its sign, and span 0.51 eV (6% of ωB97M-V's).", "of_which_eV": {"spin–orbit": 0.0}}, "adiabatic_ionisation_energy": {"eV": {"ωB97M-V": 8.15, "PBE0-D3(BJ)": 7.99, "r²SCAN-D4": 7.92, "B2GP-PLYP-D3(BJ)": 8.12, "CCSD(T)": 8.35}, "agreement": "They agree on its sign, and span 0.43 eV (5% of ωB97M-V's).", "of_which_eV": {"zero-point": -0.02, "spin–orbit": 0.0}}, "the_ion's_relaxation_from_the_neutral's_structure_in_ωB97M-V_eV": -0.43, "the_orbital_that_is_emptied_in_ωB97M-V": {"percent_on": {"C 2p": 96}, "rms_radius_Å": 1.8, "without_that_electron_it_is_a": "doublet"}}, "attachment": {"notes": ["At the neutral's structure, norbornadiene⁻ isn't bound in these calculations, so no vertical affinity is given.", "No form of norbornadiene⁻ was found that holds its electron and lies less than 1 eV above norbornadiene, in ωB97X-D3(BJ) and without zero-point energy."]}, "breaking": {"a_threshold_is": "The least energy that an electron has to bring, for two parts at rest in their lowest forms. An ion can appear later than that, since no barrier or rate of breaking is calculated, and attachment happens only at the molecule's resonances, which aren't calculated either. A negative threshold means that the step gives out energy. To break a bond into neutrals or an ion pair, an electron usually has to excite the molecule first, which can take several eV more than the energy given. Only the breaks that are listed were calculated, and another, such as one within a ligand or the loss of H2 or HX, may need less.", "breaks": [{"parts": [{"species": "C7H7 (SMILES C1=CC2C=C[C]1C2)", "spins": {"C7H7 (SMILES C1=CC2C=C[C]1C2)": "doublet", "C7H7⁺ (from the SMILES C1=CC2C=C[C]1C2)": "singlet", "C7H7⁻ (from the SMILES C1=CC2C=C[C]1C2)": "singlet"}, "in_ωB97M-V_eV": {"adiabatic ionisation energy": 7.17, "adiabatic electron affinity": 0.65}}, {"species": "H", "name": "hydrogen atom", "spins": {"H": "doublet", "H⁺": "singlet", "H⁻": "singlet"}, "in_ωB97M-V_eV": {"adiabatic ionisation energy": 13.45, "adiabatic electron affinity": 0.76}}], "thresholds": [{"bond dissociation energy at 0 K": "norbornadiene → C7H7 (SMILES C1=CC2C=C[C]1C2) + H", "eV": {"ωB97M-V": 4.67, "PBE0-D3(BJ)": 4.49, "r²SCAN-D4": 4.41, "B2GP-PLYP-D3(BJ)": 4.58, "CCSD(T)": 4.65}, "agreement": "They agree on its sign, and span 0.26 eV (6% of ωB97M-V's).", "of_which_eV": {"zero-point": -0.36, "spin–orbit": 0.0}}, {"dissociative ionisation": "e⁻ + norbornadiene → C7H7⁺ (from the SMILES C1=CC2C=C[C]1C2) + H + 2 e⁻", "eV": {"ωB97M-V": 11.83, "PBE0-D3(BJ)": 11.82, "r²SCAN-D4": 11.82, "B2GP-PLYP-D3(BJ)": 11.85, "CCSD(T)": 11.98}, "agreement": "They agree on its sign, and span 0.16 eV (1% of ωB97M-V's).", "of_which_eV": {"zero-point": -0.38, "spin–orbit": 0.0}, "dissociation_energy_of_norbornadiene⁺_into_these_in_ωB97M-V_eV": 3.68}, {"dissociative ionisation": "e⁻ + norbornadiene → C7H7 (SMILES C1=CC2C=C[C]1C2) + H⁺ + 2 e⁻", "eV": {"ωB97M-V": 18.12, "PBE0-D3(BJ)": 18.13, "r²SCAN-D4": 18.01, "B2GP-PLYP-D3(BJ)": 18.15, "CCSD(T)": 18.25}, "agreement": "They agree on its sign, and span 0.24 eV (1% of ωB97M-V's).", "of_which_eV": {"zero-point": -0.36, "spin–orbit": 0.0}, "dissociation_energy_of_norbornadiene⁺_into_these_in_ωB97M-V_eV": 9.97}, {"dissociative attachment": "e⁻ + norbornadiene → C7H7⁻ (from the SMILES C1=CC2C=C[C]1C2) + H", "eV": {"ωB97M-V": 4.02, "PBE0-D3(BJ)": 4.0, "r²SCAN-D4": 3.92, "B2GP-PLYP-D3(BJ)": 3.99, "CCSD(T)": 3.97}, "agreement": "They agree on its sign, and span 0.10 eV (2% of ωB97M-V's).", "of_which_eV": {"zero-point": -0.44, "spin–orbit": 0.0}}, {"dissociative attachment": "e⁻ + norbornadiene → C7H7 (SMILES C1=CC2C=C[C]1C2) + H⁻", "eV": {"ωB97M-V": 3.9, "PBE0-D3(BJ)": 3.91, "r²SCAN-D4": 3.73, "B2GP-PLYP-D3(BJ)": 4.07, "CCSD(T)": 3.92}, "agreement": "They agree on its sign, and span 0.34 eV (9% of ωB97M-V's).", "of_which_eV": {"zero-point": -0.36, "spin–orbit": 0.0}}, {"ion pair": "e⁻ + norbornadiene → C7H7⁺ (from the SMILES C1=CC2C=C[C]1C2) + H⁻ + e⁻", "eV": {"ωB97M-V": 11.07, "PBE0-D3(BJ)": 11.24, "r²SCAN-D4": 11.14, "B2GP-PLYP-D3(BJ)": 11.34, "CCSD(T)": 11.26}, "agreement": "They agree on its sign, and span 0.27 eV (2% of ωB97M-V's).", "of_which_eV": {"zero-point": -0.38, "spin–orbit": 0.0}}]}], "notes": ["In ωB97M-V the lowest dissociative ionisation here is e⁻ + norbornadiene → C7H7⁺ (from the SMILES C1=CC2C=C[C]1C2) + H + 2 e⁻, at 11.83 eV. It's the lowest in the other methods too.", "In ωB97M-V the lowest dissociative attachment here is e⁻ + norbornadiene → C7H7 (SMILES C1=CC2C=C[C]1C2) + H⁻, at 3.90 eV. Another is lower in B2GP-PLYP-D3(BJ)."]}, "structures": [{"species": "norbornadiene", "spin": "singlet", "starts_relaxed": {"by the learned potential": 16, "by DFT": 1}, "in_ωB97X-D3(BJ)": {"parts": [{"part": "CH", "count": 2, "distances_Å": {"C–C": 1.541, "C–H": 1.092}, "Hirshfeld_charge_e": -0.01}, {"part": "CH", "count": 2, "distances_Å": {"C–C": [1.336, 1.541], "C–H": 1.092}, "Hirshfeld_charge_e": -0.01}, {"part": "CH", "count": 2, "distances_Å": {"C–H": 1.098}, "Hirshfeld_charge_e": 0.01}, {"part": "CH2", "count": 1, "distances_Å": {"C–C": [1.553, 1.553], "C–H": [1.101, 1.101]}, "Hirshfeld_charge_e": 0.02}], "zero_point_energy_eV": 3.549, "atoms_Å": "C 0.000 0.000 0.000; C -0.509 1.129 -0.501; C -1.959 0.822 -0.923; C -2.747 0.502 0.362; C -2.238 -0.628 0.862; C -1.106 -1.070 -0.085; C -1.747 -0.630 -1.430; H 0.984 -0.153 0.448; H -0.035 2.111 -0.563; H -2.425 1.542 -1.609; H -3.531 1.132 0.788; H -2.509 -1.133 1.791; H -0.777 -2.113 0.009; H -1.055 -0.696 -2.283; H -2.690 -1.154 -1.653"}}, {"species": "norbornadiene⁺", "spin": "doublet", "⟨S²⟩_in_ωB97M-V": 0.75, "starts_relaxed": {"by the learned potential": 30, "by DFT": 2}, "in_ωB97X-D3(BJ)": {"parts": [{"part": "CH", "count": 2, "distances_Å": {"C–C": 1.522, "C–H": 1.093}, "Hirshfeld_charge_e": 0.18, "Hirshfeld_spin": 0.24}, {"part": "CH", "count": 2, "distances_Å": {"C–C": [1.379, 1.522], "C–H": 1.093}, "Hirshfeld_charge_e": 0.18, "Hirshfeld_spin": 0.24}, {"part": "CH", "count": 2, "distances_Å": {"C–H": 1.095}, "Hirshfeld_charge_e": 0.08, "Hirshfeld_spin": 0.02}, {"part": "CH2", "count": 1, "distances_Å": {"C–C": [1.546, 1.546], "C–H": [1.1, 1.1]}, "Hirshfeld_charge_e": 0.12, "Hirshfeld_spin": 0.01}], "zero_point_energy_eV": 3.526, "atoms_Å": "C 0.000 0.000 0.000; C -0.526 1.165 -0.517; C -1.898 0.824 -1.081; C -2.564 0.594 0.268; C -2.038 -0.571 0.785; C -1.031 -1.096 -0.229; C -1.673 -0.630 -1.556; H 0.938 -0.109 0.551; H -0.091 2.166 -0.457; H -2.361 1.555 -1.752; H -3.261 1.276 0.762; H -2.232 -0.998 1.773; H -0.697 -2.132 -0.115; H -0.984 -0.699 -2.411; H -2.613 -1.156 -1.784"}}], "run_times": ["search over shapes, conformers and spins, with the learned potential OrbMol-v2, 2 runs (14 to 15 atoms): 23 to 24 s each on 4 vCPUs (AMD EPYC).", "ωB97X-D3(BJ) relaxations of a neutral species, with its vibrations, and its single points in four functionals and with spin–orbit coupling, and its ions at that structure, its Hartree–Fock orbitals and its dipole in small fields, in PySCF, 2 runs (14 to 15 atoms): 344 to 675 s each on 8 vCPUs (AMD EPYC).", "CCSD(T) in a quadruple-zeta basis, in PySCF, 9 runs (14 to 15 atoms): 112 to 1,875 s each on 16 vCPUs (AMD EPYC).", "search over the ions' shapes, conformers and spins, with the learned potential OrbMol-v2, 2 runs (14 to 15 atoms): 69 to 84 s each on 4 vCPUs (AMD EPYC).", "ωB97X-D3(BJ) relaxations of a cation, with its vibrations, and its single points in four functionals and with spin–orbit coupling, in PySCF, 2 runs (14 to 15 atoms): 177 to 359 s each on 8 vCPUs (AMD EPYC, Intel Xeon).", "ωB97X-D3(BJ) relaxations of an anion, in PySCF (15 atoms): 78 s on 8 vCPUs (AMD EPYC).", "ωB97X-D3(BJ) relaxations of an anion, with its vibrations, and its single points in four functionals and with spin–orbit coupling, in PySCF (14 atoms): 408 s on 8 vCPUs (AMD EPYC).", "ωB97X-D3(BJ) relaxations of a neutral species, with its vibrations, and its single points in four functionals and with spin–orbit coupling, and its ions at that structure, its Hartree–Fock orbitals and its dipole in small fields, in PySCF (1 atoms): 6 s on 4 vCPUs (AMD EPYC).", "CCSD(T) in a quadruple-zeta basis, in PySCF, 3 runs (1 atoms): 4 s each on 4 vCPUs (AMD EPYC).", "ωB97X-D3(BJ) relaxations of a cation, with its vibrations, and its single points in four functionals and with spin–orbit coupling, in PySCF (1 atoms): 4 s on 4 vCPUs (AMD EPYC).", "ωB97X-D3(BJ) relaxations of an anion, with its vibrations, and its single points in four functionals and with spin–orbit coupling, in PySCF (1 atoms): 4 s on 4 vCPUs (AMD EPYC)."]}